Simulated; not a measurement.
{"formula": "Ta2NbGe6", "space_group": "C222", "property": "optical response and colour of a metal", "method": {"name": "r²SCAN", "program": "dft", "known_error": "In our tests on 21 metals, its reflectance near 633 nm missed the measured one by 4 percentage points in the median, but by 19 to 28 in copper, TiN and AuAl₂, and in an earlier test by 38 in VN."}, "notes": ["The spectrum is that of independent particles, without local fields or spin–orbit coupling. The free electrons' damping isn't calculated, but taken as 0.1 eV. The transitions between bands are smeared by 0.1 eV, and their lifetimes, which would smooth peaks and dips, are left out.", "A reflectance is a flat surface's at normal incidence, and the colour is that of its mirror reflection in daylight. They and ε are means over polarisations. The film is free-standing and has that mean ε, and the sunlight is AM1.5G. The sphere is far smaller than the wavelength, and a value for a range is a mean over photon energy.", "The lowest plasmon is taken as the first energy at which ε₁ rises through zero with an ε₂ under 2, or under 5 if that zero is sharp. The strongest peak of energy loss can lie far higher. Over 8 eV ε₁ often grazes zero, so the plasmon can be many eV wide, and another zero could have counted. Its energy hasn't been tested against measurement."], "structure": {"cell": {"a": 4.973, "b": 8.608, "c": 6.757}, "sites": [["Ta", "4k", 0.25, 0.25, 0.6655], ["Nb", "2a", 0, 0, 0], ["Ge", "4g", 0, 0.3361, 0], ["Ge", "8l", 0.2454, 0.4187, 0.3331]], "relaxed_in": "r²SCAN", "starting_structure": "a calculated one from the Alexandria database"}, "values": {"unscreened_plasma_energy_of_free_electrons_eV": 3.68, "least_unscreened_plasma_energy_over_polarisations_eV": 3.55, "polarisation_of_plasmon_and_onset": "none, as they are those of the mean ε", "lowest_plasmon_eV": 19.6, "interband_onset_eV": null, "reflectance_percent": {"450 nm": 56, "550 nm": 58, "633 nm": 56, "650 nm": 55}, "permittivity_at_633_nm": {"ε1": 24, "ε2": 31}, "interband_ε2": {"0.5 eV": 40, "0.75 eV": 29, "1 eV": 29, "1.25 eV": 22, "1.5 eV": 19, "2 eV": 33, "3 eV": 27, "5 eV": 16}, "colour_CIELAB": {"L*": 81, "a*": -1, "b*": 1, "C*": 1}, "sunlight_absorbed_by_an_opaque_piece_percent": 45, "daylight_through_a_10_nm_film_percent": 12, "width_of_hyperbolic_range_eV": 0.0, "absorption_of_a_small_sphere_in_water_um2_per_um3": {"400 to 700 nm": 7.5, "700 to 1350 nm": 3.7}, "mean_interband_ε2_from_800_to_2500_nm": 27}, "ground_state": {"method": "r²SCAN", "program": "dft", "energy_above_hull_meV_per_atom": 17, "magnetic_order": "none"}, "notes_on_the_results": {"notes": ["The free electrons' plasma energy is 3.68 eV (3.7 along a, 3.5 along b and 3.8 along c). The mean ε₁ first rises through zero at 0.71 eV, but with an ε₂ of 35 that is too damped to count as a plasmon. The lowest zero that is sharp, or has little loss, is the plasmon at 19.60 eV.", "Up to 8 eV, the mean ε₂ of the transitions between bands has a local peak of 36 at 2.1 eV. It is already over 1 at 0.3 eV, the lowest energy that is looked at, so no onset is given. A clear window, in which it stays under 1 just above the plasmon, is looked for only where the plasmon lies under 5 eV.", "At 633 nm, depending on the polarisation, it reflects 58% along a, 58% along b and 53% along c, a contrast of 5 points.", "Between 0.5 and 5 eV, a small sphere of it in water absorbs with its most prominent peak at 1.30 eV, where its cross-section for each volume is 4.3 μm² per μm³ and ε is 9.9 + 20i for the polarisation that absorbs most. By 5 eV that cross-section has risen further, to 32. The sphere's plasmon needs ε₁ near −3.5 and a small ε₂.", "From 4.37 eV to 5.73 eV, ε₁ is negative for one polarisation and positive for another, and that is the widest of several such stretches. But to count as hyperbolic it has to be larger in size than ε₂ in both, and no such range is 0.05 eV wide. Within that stretch it comes nearest at 5.32 eV, where ε is 2.4 + 15i along a, 2.5 + 15i along b and −8.5 + 20i along c."]}, "run_times": {"this_property": ["r²SCAN single point with independent-particle optics (9 atoms, 420 k-points, 210-point k-mesh for the optics, 121 bands, k·p interpolation between the k-points): 1.7 min on 4 vCPUs (AMD EPYC)."]}}